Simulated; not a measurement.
{"formula": "GaHf2Te4", "space_group": "C2/m", "property": "electric field gradients and quadrupole couplings", "method": {"name": "r²SCAN+rVV10", "program": "dft", "known_error": "In our tests on 74 crystals, 83 quadrupole couplings of various elements lay typically 10% from the measured ones, and within 25% four times in five, though small ones can be far off."}, "notes": ["The gradients are for atoms at rest. Vzz is the tensor's principal value of largest size. A coupling is the size of eQVzz/h, for the isotope's tabulated quadrupole moment Q (Stone, IAEA, INDC(NDS)-0833, 2021). A site's number counts its element's sites in the structure's order.", "Spin–orbit coupling is left out, which can move the gradients at and beside Hf and Te. In our tests it moved some heavy elements' by next to nothing, and Bi's in Bi₂Se₃ by over half."], "caution": "Some of these results are doubtful; see the notes after them.", "structure": {"cell": {"a": 17.016, "b": 3.965, "c": 6.877, "beta": 113.32}, "sites": [["Ga", "2a", 0, 0, 0], ["Hf", "4i", 0.2524, 0, 0.2602], ["Te", "4i", 0.1347, 0, 0.4708], ["Te", "4i", 0.3605, 0, 0.0259]], "relaxed_in": "r²SCAN+rVV10", "starting_structure": "a calculated one from the Alexandria database"}, "values": {"sites": {"Ga": {"Vzz_1e21_V_per_m2": -0.67, "asymmetry": 0.06, "Vzz_axis": "at 35° to its shortest bond (to Te)", "isotope": "69Ga", "quadrupole_coupling_size_MHz": 2.75, "highest_NQR_line_MHz": 1.38}, "Hf": {"Vzz_1e21_V_per_m2": -9.55, "asymmetry": 0.0, "isotope": "177Hf", "quadrupole_coupling_size_MHz": 778, "highest_NQR_line_MHz": 167}, "Te1": {"Vzz_1e21_V_per_m2": 5.41, "asymmetry": 0.37}, "Te2": {"Vzz_1e21_V_per_m2": -6.0, "asymmetry": 0.69}}}, "ground_state": {"method": "r²SCAN+rVV10", "program": "dft", "energy_above_hull_meV_per_atom": 131, "magnetic_order": "none"}, "notes_on_the_results": {"notes": ["At Ga, a coarser mesh of k-points changes the gradient by 8%.", "By Löwdin's projections, Ga's p orbital along the axis of Vzz holds 0.47 electrons, and the two across it 0.42 each on average. These counts move charge from anions to cations, so they compare only between sites with like neighbours, and to about 0.03 electron. In our tests an imbalance of under 0.2 electron followed the gradient poorly.", "At Hf, Te1 and Te2, a coarser mesh of k-points may change the gradient by up to a quarter, or by 0.04 × 10²¹ V/m² where it is small."]}, "run_times": {"this_property": ["r²SCAN+rVV10 single point with electric field gradients, 2 runs (7 atoms): 14 s (972 k-points) and 36 s (2,160 k-points) on 16 vCPUs (AMD EPYC).", "r²SCAN+rVV10 single point (7 atoms, 450 k-points): 18 s on 16 vCPUs (AMD EPYC).", "Together these used 18 vCPU-minutes."]}}